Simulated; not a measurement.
{"formula": "HfZrNb14", "space_group": "Cmmm", "property": "orbital make-up of the electronic states", "method": {"name": "r²SCAN, with Löwdin's projections of the states", "program": "our DFT code", "known_error": "In our tests on 61 crystals, our DFT code and VASP agreed within 0.05 eV on a centre and 1 point on a share nine times in ten, but another choice of orbitals often changes a share by 10 to 60% of itself, and typically moves a centre by 0.1 eV, or by 0.3 for an early metal's d and 0.7 for a metal's p."}, "notes": ["Our DFT code projects the states on free atoms' orbitals, made orthogonal by Löwdin's method, and our own script averages over energy, so counts and shares are approximate.", "A shell's centre is the mean energy of the middle 80% of its filled states, over all its element's atoms, and its marks are the means around their 10% and 90% points. Its count includes its share of the bonds, so a formally empty shell has one too.", "Energies are from the Fermi level, and states are counted down to −17 eV. A shell may have gaps between its marks, so its centre is a mean and needn't be a level. Weight in a distant band can pull a mark far out, and the centre too.", "Densities of states are of both spins, and are converged to about 5%, except beside narrow peaks and in dips. Those at the Fermi level are averaged over about 0.1 eV, so beside a steep edge they take in its tail.", "The rest of the states lies in shells that aren't named, such as most elements' outer s, or in no orbital, as between the atoms. Most metals' empty p shells aren't projected on, so their neighbours' counts and shares take in part of that weight.", "These states are calculated without spin–orbit coupling, which would split Hf 5d."], "values": {"filled_shells": {"Hf 5d": {"electrons_per_atom": 2.9, "centre_eV": -1.55, "lower_mark_eV": -3.1, "upper_mark_eV": -0.3}, "Zr 4d": {"electrons_per_atom": 3.1, "centre_eV": -1.53, "lower_mark_eV": -3.2, "upper_mark_eV": -0.3}, "Nb 4d": {"electrons_per_atom": 4.2, "centre_eV": -1.62, "lower_mark_eV": -3.2, "upper_mark_eV": -0.3}}, "states_at_the_fermi_level_per_eV_per_atom": 1.41, "mean_states_per_eV_per_atom_in_ranges_from_the_fermi_level": {"−1.5 to 0 eV": 1.52, "−0.3 to 0 eV": 1.57, "0 to 0.3 eV": 1.21, "0 to 1.5 eV": 0.71}, "shares_at_the_fermi_level_percent": {"Nb 4d": 74, "Zr 4d": 5, "Hf 5d": 5, "the rest": 15}, "states_at_the_fermi_level_per_eV_per_atom_of_its_element": {"Hf 5d": 1.17, "Zr 4d": 1.22, "Nb 4d": 1.2}}, "structure": {"cell": {"a": 6.664, "b": 9.621, "c": 9.252}, "sites": [["Hf", "2a", 0, 0, 0], ["Zr", "2b", 0.5, 0, 0], ["Nb", "2c", 0.5, 0, 0.5], ["Nb", "2d", 0, 0, 0.5], ["Nb", "4e", 0.25, 0.25, 0], ["Nb", "4f", 0.25, 0.25, 0.5], ["Nb", "8n", 0, 0.2488, 0.2489], ["Nb", "8o", 0.2502, 0, 0.2652]], "relaxed_in": "r²SCAN", "starting_structure": "a calculated one from the Alexandria database"}, "ground_state": {"method": "r²SCAN", "program": "our DFT code", "energy_above_hull_meV_per_atom": 41, "magnetic_order": "none"}, "notes_on_the_results": {"notes": ["Within 1.5 eV of the Fermi level the density of states, per eV and atom and averaged over about 0.1 eV, is highest (1.83) at −1.40 eV. It stays above half of that from −1.73 to +0.47 eV, which reaches beyond those 1.5 eV. Within 1.5 eV of the Fermi level it is lowest (0.38) at +1.10 eV."]}, "run_times": {"this_property": ["Our DFT code, r²SCAN single point with density of states (16 atoms, 196 k-points, 1,008-point k-mesh for the density of states): 43 s on 16 vCPUs (AMD EPYC)."]}}